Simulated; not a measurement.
{"formula": "Hf5AlPb2", "space_group": "I4/mcm", "property": "Bader charges", "method": {"name": "r²SCAN, with Bader's analysis of the density", "program": "our DFT code", "known_error": "In our tests on over 100 crystals, our DFT code's and VASP's mean charges of an element differed by 0.01 e in the median, and by about 0.3 e at most, in perchlorates, where our DFT code's match a calculation with all the electrons."}, "notes": ["Sites are numbered by element in the order of the structure's list, and are given only where an element's atoms differ by 0.05 e or more.", "A Bader charge is not an oxidation state: in a salt it's usually smaller, and in an alloy it also counts how the atoms share the space.", "Our own script averages the atoms' charges, and gives any maximum of the density on a bond between two like atoms of a non-metal or metalloid to those atoms.", "Electrons between the atoms, as in an electride, count as an atom's unless the density has a maximum there.", "The values leave out spin–orbit coupling."], "structure": {"cell": {"a": 11.136, "c": 5.553}, "sites": [["Hf", "4b", 0, 0.5, 0.25], ["Hf", "16k", 0.0745, 0.213, 0], ["Al", "4a", 0, 0, 0.25], ["Pb", "8h", 0.1656, 0.6656, 0]], "relaxed_in": "r²SCAN", "starting_structure": "a calculated one from the Materials Cloud three-dimensional crystals database, as copied in the data set Massive Atomic Diversity"}, "values": {"mean_charges_e": {"Hf": 0.9, "Al": -1.27, "Pb": -1.61}, "charges_of_unlike_sites_e": {"Hf1": 0.72, "Hf2": 0.94}, "mean_basin_volumes_Å3": {"Hf": 18.5, "Al": 21.0, "Pb": 29.4}}, "ground_state": {"method": "r²SCAN", "program": "our DFT code", "energy_above_hull_meV_per_atom": 0, "magnetic_order": "none"}, "run_times": {"this_property": ["Our DFT code, r²SCAN single point with Bader charges (16 atoms, 320 k-points): 24 s on 16 vCPUs (AMD EPYC)."]}}